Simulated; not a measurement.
{"formula": "As2S3", "space_group": "P-1", "property": "point defect", "of": {"defect": "Ge on As's site", "site": ["As", "2i", 0.0648, 0.1369, 0.3318]}, "method": {"name": "r²SCAN+rVV10 supercell at one k-point, searched from several starting structures in PBEsol, corrected for its size, and set against HSE06's band edges", "program": "VASP 6.6.1, with our DFT code for the band edges and the permittivity, and pydefect 0.10.1 for the correction", "known_error": "Twenty donors' levels were 0.15 eV from measured ones on average, but the seven deeper than 0.1 eV were 0.4 off and the worst 1.4, and localised holes were up to 0.8 eV too deep; formation energies were 0.5 eV off for Schottky and Frenkel pairs, nearly all in halides, and a like calculation of neutral oxygen vacancies was 0.8 eV off."}, "notes": ["The remaining notes are on the crystal's structure and ground state.", "A real form can lie above another if it is made at high pressure or temperature. DFT can also misrank two forms, as r²SCAN puts rutile above anatase, and hcp Co above bcc.", "The gap in r²SCAN+rVV10 is typically 20 to 30% too narrow, by our tests."], "caution": "Some of these results are doubtful; see the notes after them.", "values": {"host_band_gap_eV": 2.64, "stable_charges": [1, 0, -1], "transition_levels": [{"charges": "+1/0", "above_valence_band_eV": null, "below_conduction_band_eV": null}, {"charges": "0/-1", "above_valence_band_eV": 0.98, "below_conduction_band_eV": 1.66, "kind": "hole localised at the defect"}], "formation_energy_with_fermi_level_at_valence_band_top_eV": {"+1": 0.95, "0": 1.1, "-1": 2.08}, "formation_energy_with_fermi_level_in_mid_gap_eV": 0.76, "growth_for_these_energies": {"favours_the_defect": "most", "chemical_potentials_from_elements_at_0_K_eV": {"Ge": -0.84, "As": -0.14}, "in_equilibrium_with": ["solid As₄S₄ from the Materials Project", "solid GeS₂ from the Materials Project"]}, "unpaired_electrons": {"+1": 0, "0": 1, "-1": 0}}, "structure": {"cell": {"a": 5.759, "b": 8.807, "c": 10.266, "alpha": 77.9, "beta": 76.19, "gamma": 89.85}, "sites": [["As", "2i", 0.0648, 0.1369, 0.3318], ["As", "2i", 0.1881, 0.8271, 0.1626], ["As", "2i", 0.3766, 0.6764, 0.8339], ["As", "2i", 0.3911, 0.3616, 0.6723], ["S", "2i", 0.0543, 0.2759, 0.6262], ["S", "2i", 0.0985, 0.0804, 0.1213], ["S", "2i", 0.2475, 0.4236, 0.881], ["S", "2i", 0.2427, 0.3802, 0.2523], ["S", "2i", 0.311, 0.7761, 0.6228], ["S", "2i", 0.4986, 0.1182, 0.7556]], "relaxed_in": "r²SCAN+rVV10", "starting_structure": "a measured one from the Crystallography Open Database"}, "ground_state": {"method": "r²SCAN+rVV10", "program": "our DFT code", "energy_above_hull_meV_per_atom": 6, "magnetic_order": "none"}, "notes_on_the_results": {"notes": ["Charges from +1 to −1 were calculated, in a supercell of 60 atoms whose images lie 10.5 Å apart. There, at one mean-value k-point, away from Γ, VASP relaxed nine defect structures with PBEsol, and then, with r²SCAN+rVV10, the best at each charge that the defect held. A relaxation stops, often at its first step in the second functional, once it is predicted to gain under 4 meV more in the first or 8 meV in the second, and that gain is counted. One that runs out of steps may have up to 50 meV left. The size correction (after Kumagai and Oba) uses a static permittivity of 5.6 to 9.5 by axis. Of three sites it is on the one that is lowest at a charge of −1, by 0.03 and 0.08 eV in PBEsol. Its other charges were started only there, and on another site its levels may differ. Of the four sites that As has, only three were calculated.", "Aligned by the mean electrostatic potential, HSE06's valence-band top lies 0.31 eV below r²SCAN+rVV10's, and its conduction-band bottom 0.30 eV above r²SCAN+rVV10's, whose gap is 2.03 eV with the supercell's settings. Unless it is said below, a deep level stays put while those edges move, so its depth changes by that edge's shift.", "The level (+1/0) isn't settled, since if the localised hole comes out too deep, it comes out too near the valence band. The crossing (+1/−1) doesn't depend on that, and lies 0.56 eV above the valence-band top. At the level (0/−1) the hole is localised on and around one Ge (one with 3 S neighbours). Its energy is taken from the orbital that it empties, in the distorted cell with that orbital filled, since r²SCAN would spread it out, and moves with the valence-band top from r²SCAN to HSE06. In our tests holes that spread this far over their neighbours came out 0.2 to 0.3 eV too deep in a cell of the usual size.", "At a charge of −1, it has 3 S at 2.39 Å, where As had 3 S at 2.28 Å. At a charge of +1, it has 3 S at 2.18 to 2.20 Å, where As had 3 S at 2.28 Å, and lies 0.5 Å off the site. At a charge of 0 the defect has the localised hole. 38% of its orbital is on one Ge, with 36% in all on three S nearby. The Ge's 3 bonds to S, of 2.39 Å, shorten by 0.12 Å. The Ge moves 0.31 Å relative to those neighbours.", "The following capture's numbers are only for information, and aren't settled, since the carrier is loosely trapped, and in GaN such a one's emission came out 0.8 eV too low. At a charge of 0 the defect can capture an electron from the conduction-band bottom, which frees 1.66 eV. The atoms then move, by 4.1 amu^½ Å in mass-weighted distance, and give 0.47 eV to phonons, so the emission peaks at 1.18 eV. Of that relaxation, 0.06 eV is the correction for the cell's size, mostly for the ions' polarisation beyond it. The motion and its forces are only those within the cell. By the forces that set off that motion, the phonons' mean energy is 32 meV, and so the Huang–Rhys factor is 15. That makes the band 0.29 eV wide at half its height in the cold, and 0.39 eV at 300 K. The two states' parabolas cross 0.74 eV up, which is the classical barrier to capture without light. Any error in HSE06's gap passes into these energies.", "These numbers aren't settled, and are only for information. Counted from the valence-band top, the runs put the level (+1/0) at 0.15 eV.", "With the Fermi level less than 0.56 eV below the conduction-band bottom its energy is below zero, so it would form until it had pushed the Fermi level back.", "Only the nearest neighbours are listed, so longer bonds may be left out. HSE06 often makes so wide a gap too narrow, by a few tenths of an eV or, in the widest, by over 2 eV, so levels may lie further from one edge or both than is given, and one just inside the true gap may be missed. The edges' error also passes into the formation energies of charged states, and of those with a shallow or localised carrier.", "The remaining notes are on the crystal's structure and ground state.", "The crystal lies 6 meV per atom above another structure of this formula, a measured one (COD 9008211) in space group P2_1/c."]}, "run_times": {"this_property": ["Our DFT code, r²SCAN single point (20 atoms, 24 k-points): 14 s on 4 vCPUs (AMD EPYC).", "Our DFT code, r²SCAN single point (20 atoms, 84 k-points): 11 s on 16 vCPUs (AMD EPYC).", "Our DFT code, r²SCAN single point with band energies, 4 runs (20 atoms): from 8 s (24 k-points, bands at 30 k-points) to 17 s (24 k-points, bands at 85 k-points) on 16 vCPUs (AMD EPYC), summing to 44 s.", "Our DFT code, HSE06 single point with band energies (20 atoms, 24 k-points, bands at 3 k-points): 2.2 min on 32 vCPUs (AMD EPYC).", "Our DFT code, r²SCAN DFPT Γ-point phonons, permittivity and Born charges with their ground state (20 atoms, 36 k-points, further k-points of its own for the field's response): 1.7 min on 16 vCPUs (AMD EPYC).", "pydefect, finite-size charge corrections, 14 runs: 2 to 3 s each on 4 vCPUs (Intel Xeon), summing to 32 s.", "Its runs, timed or not, include those on the perfect crystal, and any on an element, but not those behind its hull of competing phases."]}}